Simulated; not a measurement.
{"property": "capture of carriers at a defect's level", "host": "monoclinic HfO₂", "formula": "HfO2", "space_group": "P2_1/c", "defect": "C on a site of O next to Zr on a site of Hf", "symbol": "C_O–Zr_Hf", "level": "(-1/-2)", "lies_on": "site 1 of O's 2 kinds (4 Hf at a mean 2.20 Å in the crystal)", "series": ["Capture at the levels of C_O–Zr_Hf in monoclinic HfO₂", "Capture at the (-1/-2) level of C_O in monoclinic HfO₂, alone and with a neighbouring defect", "Capture at the (-1/-2) level of Zr_Hf in monoclinic HfO₂, alone and with a neighbouring defect"], "method": "Every value is calculated by DFT, and not measured, in our plane-wave PAW DFT code. Each is under its method's name: the screened hybrid HSE06; DD-r²SCAN, which is r²SCAN with a share of 1/ε∞ = 0.22 of unscreened exact exchange; the middle-range hybrid HISS; or plain r²SCAN, whose gap is too narrow. The cell has 144 sites, on r²SCAN's lattice, with one mean-value k-point and smooth cutoffs centred on 510 eV (HSE06 and HISS) and 540 eV (DD-r²SCAN and r²SCAN). Each charge's start came from a search of many sites, shapes and spins in r²SCAN and HSE06, on an earlier build. HSE06 relaxed those starts. To find two states that a downhill path joins, one charge's structure is then given the other charge and relaxed. Each method relaxed both states at those spins, and followed each along the line through the minima, with closed shells kept unpolarised. Lower electronic states were searched for at both minima's structures, and not at the other points. The points take a looser SCF tolerance than the default, which moved a test's energy by under 0.2 meV. Where the carrier leaves its orbital on the defect, the difference of the two curves is extended as a straight line. Levels have Kumagai and Oba's correction (Phys. Rev. B 89, 195205), and count from that method's own band edges. The ions beyond the cell are added, as a second vibration that a point charge displaces, to the relaxation energies, Huang–Rhys factors, light, barriers and cross-sections. Cross-sections follow Alkauskas, Yan and Van de Walle (Phys. Rev. B 90, 075202), on each method's anharmonic curves. All take HSE06's electron–phonon coupling with the bands within 26 meV of the edge, uncorrected for the cell's charge, and a point charge's Sommerfeld factor at HSE06's harmonic mean mass. That analysis is by our own code. There is no spin–orbit coupling, dispersion term, vibrational entropy or narrowing of the gap by vibrations.", "lab_check": {"result": "This kind missed most of the marks that were set before it was compared with measurements. Only its levels passed. The figures are HSE06's, mostly for Si, Ge and GaN, and no gate oxide or silicon nitride was checked.", "levels": "Passed in HSE06 and DD-r²SCAN, and missed in the other two. 55 of 57 were found, and missed by 0.13 eV on average (10% of the gap), and by up to 0.67. DD-r²SCAN's missed by 0.13, HISS's by 0.18 and r²SCAN's by 0.28. Differences within a host missed by 0.14 eV, which is 90% of their mean size, though those over 0.2 eV had the right sign in 93% of pairs. The only three in oxides (Ga₂O₃ and ZnO) were all about 0.4 eV too shallow (34 to 71% of their depth). HSE06's gaps of GaN and AlN are 8% too narrow, and the other hybrids' 5 to 16% too wide. Oxides' gaps may be further off.", "relaxation_energies": "Missed. 20 were too large by 0.17 eV on average (53% of the measured mean), as an offset and not a factor, and the other hybrids' were larger still. In GaN about 0.07 eV of that comes from how the measured ones are defined. Changes within a host were good to 28%, and those over 0.1 eV had the right sign in 96% of pairs. Ten phonon energies were 37% too low, largely as they leave out the ions beyond the cell.", "light": "Missed. All 16 energies were too low, by 0.45 eV on average (17%; DD-r²SCAN's missed by 12% and HISS's by 11%) and by up to 1.3 in ZnO, though changes over 0.2 eV within a host all had the right sign. Ten widths in GaN were within 11% on average, but their order was unreliable.", "cross_sections": "Missed badly. 30 of 44 got a value. The 16 that release under three times their relaxation energy were off by a median factor of 10, and by up to 10⁵. The other 14 were off by a median factor of about 6,000, and by up to 10¹⁰ or more, nearly all too low, as were all 7 at attractive centres.", "barriers": "Missed. The cross-sections' own had a value for only 11, which missed by 0.02 eV on average, or as much as their size. Of the 16 classical barriers on the curves, 8 were under 0.1 eV, and the rest were 0.12 to 2.3 eV. So a high barrier or a small cross-section here doesn't show that the real capture is slow."}, "known_error": "A random sample, of 69 levels of 25 defects, was repeated in HSE06 in a cell about twice as large, at one k-point. In gaps over 2 eV the levels moved by 0.3% of the gap on average, the relaxation energies by 1.5% of their mean and the barriers by 5% of theirs. In narrower gaps those were 1.3%, 7% and 27%, the last mostly in a few cases. Cross-sections typically moved under twofold, but at worst by over 10⁵ (in Ge). By the later, fuller set of those repeats, about one in nine distances between the minima, and one in seven Huang–Rhys factors, moved by 10% or more. Searching 26 crossings in all coordinates changed their barriers by about 20% of their mean, and lowered 5 by over 0.1 eV. In a small cell, VASP's HSE06 repeated 172 sums of the two relaxation energies to 0.3% of their mean in the wider gaps, and to 0.5% in the narrower. In one more it ended in another electronic state, and was 55% higher. A barrier that rests on an extended curve is rough. Searching 61 defects again, with three times the random moves, found a lower state at 7 of their 183 stable charges (4%).", "definitions": "Q is the mass-weighted distance along the straight line from the higher charge's minimum (x = 0) to the lower's (x = 1). A charge's relaxation energy is its energy at the other's structure above its own minimum. Its phonon energy is from the cell's curvature along Q about that minimum, and its Huang–Rhys factor counts the phonons in its relaxation. A barrier on the curves is the least classical energy at which the two states meet, with the carrier at its band's edge. Tunnelling or a crossing off the line can make a real activation energy far lower, and a repulsive centre's field adds to it. Marcus's is (released − λ)²/4λ, for the mean relaxation energy λ, where the two are within twofold. A capture is inverted if it releases more than the final charge's relaxation energy. Light's energies are vertical ones, between the level and that band's edge. They're given where they lie in the gap and both charges keep the carrier on the defect, and don't show that it glows. A width is at half height, for a Gaussian. It takes one vibration along the line for all those in the cell, and so is narrower than they would give wherever soft and stiff ones both take part. A cross-section is for direct capture by many phonons alone, into one final structure, and is the coefficient over √(3kT/m), with the density-of-states mass. It leaves out capture through excited or hydrogen-like states, other vibrations, Auger capture and light, so a real one can be far larger. The carrier is taken to be in its band, though many oxides trap holes by themselves. A host's atom between the sites, with an empty site beside it, has sometimes just swung aside by about 1 Å, with its bonds whole. A small v is a vacancy.", "notes_with_values_in_HSE06_unless_they_name_another_method": ["In this host HSE06 traps a hole with no defect, about 0.11 eV from its band's edge. So a defect binds one only by as much as its level is deeper than that.", "Some of these results are doubtful; see the notes after them."], "band_gap_eV": {"HSE06": 5.72, "DD-r²SCAN": 6.58, "HISS": 6.58, "r²SCAN": 4.59}, "level_above_valence_band_eV": {"HSE06": 2.94, "DD-r²SCAN": 3.48, "HISS": 3.64, "r²SCAN": 2.23}, "distance_between_the_minima_u½Å": {"HSE06": 2.38, "DD-r²SCAN": 2.41, "HISS": 2.42, "r²SCAN": 2.33}, "longest_move_of_an_atom_Å": {"HSE06": 0.09, "DD-r²SCAN": 0.1, "HISS": 0.1, "r²SCAN": 0.09}, "part_of_each_relaxation_energy_from_ions_beyond_the_cell_eV": 0.28, "states": [{"charge": -1, "net_spin_μB": 1, "structure_in_HSE06": "One C lies on a 4-fold site of O, with 3 Hf at 2.15 to 2.27 Å, 1 Zr at 2.18 Å and 4 O at 2.66 to 2.68 Å. One Zr lies on a 7-fold site of Hf, with 6 O at 2.06 to 2.30 Å and 1 C at 2.18 Å. Those two atoms are 2.18 Å apart.", "relaxation_energy_eV": {"HSE06": 0.96, "DD-r²SCAN": 0.99, "HISS": 1.03, "r²SCAN": 0.89}, "phonon_energy_meV": {"HSE06": 31, "DD-r²SCAN": 32, "HISS": 32, "r²SCAN": 30}, "Huang_Rhys_factor": {"HSE06": 25.0, "DD-r²SCAN": 26.0, "HISS": 27.0, "r²SCAN": 23.0}}, {"charge": -2, "net_spin_μB": 0, "structure_in_HSE06": "One C lies on a 4-fold site of O, with 1 Zr at 2.09 Å, 3 Hf at 2.10 to 2.15 Å and 3 O at 2.63 to 2.73 Å. One Zr lies on a 7-fold site of Hf, with 1 C at 2.09 Å and 6 O at 2.09 to 2.29 Å. Those two atoms are 2.09 Å apart.", "relaxation_energy_eV": {"HSE06": 0.98, "DD-r²SCAN": 1.01, "HISS": 1.05, "r²SCAN": 0.92}, "phonon_energy_meV": {"HSE06": 33, "DD-r²SCAN": 33, "HISS": 34, "r²SCAN": 32}, "Huang_Rhys_factor": {"HSE06": 25.0, "DD-r²SCAN": 25.0, "HISS": 26.0, "r²SCAN": 23.0}}], "electron_capture": {"reaction": "C_O–Zr_Hf(-1) + e⁻ → C_O–Zr_Hf(-2)", "centre": "repulsive", "energy_released_eV": {"HSE06": 2.78, "DD-r²SCAN": 3.1, "HISS": 2.94, "r²SCAN": 2.36}, "Marcus's_barrier_eV": {"HSE06": 0.85, "DD-r²SCAN": 1.11, "HISS": 0.87, "r²SCAN": 0.58}, "emitted_light_eV": {"HSE06": 1.8, "DD-r²SCAN": 2.09, "HISS": 1.9, "r²SCAN": 1.43}, "its_width_at_0_K_eV": {"HSE06": 0.5, "DD-r²SCAN": 0.51, "HISS": 0.52, "r²SCAN": 0.49}, "absorbed_light_that_frees_the_carrier_eV": {"HSE06": 3.73, "DD-r²SCAN": 4.09, "HISS": 3.97, "r²SCAN": 3.25}, "direct_multiphonon_cross_section_at_300_K_cm²": {"HSE06": "under 1e-24", "DD-r²SCAN": "under 1e-24", "HISS": "under 1e-24", "r²SCAN": 2.4e-22}, "in_HSE06": {"coupling_eV_per_u½Å": 0.018, "coupling_taken_at": "C_O–Zr_Hf(-2)", "Sommerfeld_factor_at_300_K": 0.009}}, "hole_capture": {"reaction": "C_O–Zr_Hf(-2) + h⁺ → C_O–Zr_Hf(-1)", "centre": "attractive", "energy_released_eV": {"HSE06": 2.94, "DD-r²SCAN": 3.48, "HISS": 3.64, "r²SCAN": 2.23}, "barrier_rests_on_an_extended_curve_in": "HSE06, DD-r²SCAN, HISS and r²SCAN", "Marcus's_barrier_eV": {"HSE06": 1.01, "DD-r²SCAN": 1.54, "HISS": 1.63, "r²SCAN": 0.48}, "emitted_light_eV": {"HSE06": 1.99, "DD-r²SCAN": 2.49, "HISS": 2.61, "r²SCAN": 1.34}, "its_width_at_0_K_eV": {"HSE06": 0.49, "DD-r²SCAN": 0.5, "HISS": 0.51, "r²SCAN": 0.48}, "absorbed_light_that_frees_the_carrier_eV": {"HSE06": 3.92, "DD-r²SCAN": 4.49, "HISS": 4.68, "r²SCAN": 3.15}, "doubts_on_the_cross_section": "In HSE06 the capture releases over three times its relaxation energy, where one vibration gives far too little, and other routes usually take over. The coupling along the line is very weak, as it is where symmetry forbids it, so other vibrations, or a band just past the edge, may carry the capture. An attractive centre often captures much faster through its hydrogen-like states.", "direct_multiphonon_cross_section_at_300_K_cm²": {"HSE06": "under 1e-24", "DD-r²SCAN": "under 1e-24", "HISS": "under 1e-24", "r²SCAN": 1.9e-20}, "in_HSE06": {"coupling_eV_per_u½Å": 0.0017, "coupling_taken_at": "C_O–Zr_Hf(-1)", "Sommerfeld_factor_at_300_K": 30.0}}, "agreement_between_methods": {"the_level_lies": {"in the gap's upper half": "HSE06, DD-r²SCAN and HISS", "in the gap's lower half": "r²SCAN"}, "the_lower_barrier_on_the_curves_is": {"the electron's": "HSE06, DD-r²SCAN and HISS", "neither, within 0.05 eV or both too high": "r²SCAN"}, "the_electron's_capture_is": {"inverted": "HSE06, DD-r²SCAN, HISS and r²SCAN"}, "the_hole's_capture_is": {"inverted": "HSE06, DD-r²SCAN, HISS and r²SCAN"}, "range_of_λ_among_the_hybrids_as_percent_of_its_mean": 7}, "atoms_in_HSE06": {"orbital_that_takes_the_carrier": "By Löwdin's projections at x = 0.5 and one k-point, which can make like atoms differ, it has 53% on C1 (mostly p), 11% on Hf3 (mostly d) and 7% on Zr1 (mostly d), and 2% on the half of the atoms that is furthest from the defect.", "bonds_and_near_distances_that_change_most_Å_from_-1_to_-2": ["Hf3–C1 2.268 → 2.155", "C1–Zr1 2.177 → 2.093", "Hf2–C1 2.210 → 2.127", "Hf2–O10 2.098 → 2.170", "Hf3–O9 2.066 → 2.135", "O2–Zr1 2.106 → 2.170"], "columns": "atom | place at x = 0, in Å from the defect's middle | move to x = 1, in Å | moments at x = 0 and 1, in μB | Bader charges likewise", "nearest_atoms": ["C1 | 0.82 0.55 -0.47 | -0.07 0.01 -0.05 | 0.54 0.00 | -1.59 -1.95", "Zr1 | -0.82 -0.55 0.47 | 0.05 0.03 -0.01 | 0.07 0.00 | 2.60 2.54", "O1 | -2.03 0.93 1.25 | -0.01 0.01 0.01 | 0.00 0.00 | -1.35 -1.36", "O2 | -2.57 -1.68 0.18 | 0.00 -0.01 -0.01 | 0.01 0.00 | -1.36 -1.36", "Hf1 | 1.40 2.06 0.94 | -0.03 -0.08 -0.04 | 0.04 0.00 | 2.65 2.62", "O3 | -1.65 0.12 -1.41 | -0.04 0.03 0.00 | 0.01 0.00 | -1.35 -1.35", "O4 | -0.15 -2.05 1.91 | 0.01 0.00 0.01 | 0.00 0.00 | -1.41 -1.41", "Hf3 | -0.40 1.58 -2.08 | 0.05 -0.02 0.01 | 0.13 0.00 | 2.68 2.63", "O5 | 0.32 0.48 2.17 | -0.02 0.01 0.04 | 0.03 0.00 | -1.40 -1.40", "O6 | 0.27 -2.19 -0.71 | 0.00 -0.01 0.01 | 0.01 0.00 | -1.41 -1.41", "O7 | 0.25 3.13 -0.72 | -0.02 0.05 -0.01 | 0.03 0.00 | -1.40 -1.41", "O8 | 1.18 0.47 -3.13 | 0.03 -0.01 -0.08 | 0.03 0.00 | -1.40 -1.41", "O9 | -2.11 2.69 -2.40 | -0.01 0.01 0.00 | 0.01 0.00 | -1.36 -1.36", "O10 | 3.01 -2.57 -2.41 | -0.01 0.02 -0.01 | 0.00 0.00 | -1.36 -1.37"]}, "curves_in_HSE06": {"columns": "x | Q in u½Å | the cell's energy in eV above its own minimum, of C_O–Zr_Hf(-1) | of C_O–Zr_Hf(-2). Brackets mark a point that the curve leaves out, as one charge's electrons are changing their state there or before it, and a dash one that wasn't obtained.", "points": ["-2.01 | -4.80 | 2.596 | 5.713", "-1.47 | -3.50 | 1.397 | 3.957", "-0.96 | -2.28 | 0.597 | 2.545", "-0.46 | -1.09 | 0.138 | 1.445", "0.00 | 0.00 | 0.000 | 0.692", "0.25 | 0.60 | 0.042 | 0.393", "0.50 | 1.19 | 0.167 | 0.177", "0.75 | 1.79 | 0.376 | 0.045", "1.00 | 2.38 | 0.671 | 0.000", "1.44 | 3.44 | 1.404 | 0.145", "1.90 | 4.53 | (2.402) | 0.607", "2.36 | 5.62 | – | 1.407", "2.83 | 6.74 | – | 2.608"]}, "host_crystal": {"primitive_cell_Å": ["5.1136 0.0000 -0.0068", "0.0000 5.1816 0.0000", "-0.8647 0.0000 5.2237"], "supercell_matrix": [[-1, 2, -1], [1, 2, 1], [2, -1, -1]], "nearest_image_Å": 12.4, "means_over_directions_in_r²SCAN": {"optical_permittivity": 4.55, "static_permittivity": 17.6, "mean_longitudinal_optical_phonon_meV": 83}, "masses_of_one_band_and_valley_in_HSE06": {"electron": {"density_of_states": 1.6, "harmonic_mean": 1.3}, "hole": {"density_of_states": 3.1, "harmonic_mean": 2.7}}}, "notes_on_the_results": {"notes_with_values_in_HSE06_unless_they_name_another_method": ["C_O–Zr_Hf(-1) is never the lowest charge (a negative U), by at least 0.05 eV: +1 and -2 are equal at 2.99 eV from the valence band's edge, though their lowest states and its own aren't all on one kind of site."]}, "run_times": ["HSE06 relaxation and search for lower electronic states in our DFT code, 2 runs (144 atoms): 34 to 51 s each on one H100.", "HSE06 relaxation and search for lower electronic states in our DFT code (144 atoms): 957 s on 32 vCPUs (AMD EPYC 9755).", "HSE06 in our DFT code: both charges' relaxations, the points of both curves, and the searches for lower electronic states (144 atoms): 277 s on one H100.", "HSE06 relaxation of the perfect supercell, and band edges in the primitive cell, in our DFT code (144 atoms): 19 s on one H200.", "HSE06 electron–phonon couplings with the band edges in our DFT code (144 atoms): 187 s on one H100.", "DD-r²SCAN in our DFT code: both charges' relaxations, the points of both curves, and the searches for lower electronic states (144 atoms): 360 s on one H100.", "DD-r²SCAN relaxation of the perfect supercell, and band edges in the primitive cell, in our DFT code (144 atoms): 17 s on one H200.", "HISS in our DFT code: both charges' relaxations, the points of both curves, and the searches for lower electronic states (144 atoms): 393 s on one H100.", "HISS relaxation of the perfect supercell, and band edges in the primitive cell, in our DFT code (144 atoms): 49 s on one H200.", "r²SCAN in our DFT code: both charges' relaxations, the points of both curves, and the searches for lower electronic states (144 atoms): 1,552 s on 32 vCPUs (AMD EPYC 9755).", "r²SCAN relaxation of the perfect supercell, and band edges in the primitive cell, in our DFT code (144 atoms): 20 s on 32 vCPUs (AMD EPYC)."]}